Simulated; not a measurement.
{"formula": "Ag3SiF7", "space_group": "Cm", "property": "Bader charges", "method": {"name": "r²SCAN, with Bader's analysis of the density", "program": "our DFT code", "known_error": "In our tests on over 100 crystals, our DFT code's and VASP's mean charges of an element differed by 0.01 e in the median, and by about 0.3 e at most, in perchlorates, where our DFT code's match a calculation with all the electrons."}, "notes": ["Sites are numbered by element in the order of the structure's list, and are given only where an element's atoms differ by 0.05 e or more.", "A Bader charge is not an oxidation state: in a salt it's usually smaller, and in an alloy it also counts how the atoms share the space.", "Our own script averages the atoms' charges, and gives any maximum of the density on a bond between two like atoms of a non-metal or metalloid to those atoms.", "The remaining notes are on the crystal's structure and ground state.", "r²SCAN puts Cu's and Ag's filled d levels too high, so such a compound's gap is typically 1 to 2 eV too narrow, and can close."], "caution": "The crystal's structure or ground state is in some doubt; see the notes after the results.", "values": {"mean_charges_e": {"Ag": 0.79, "Si": 3.41, "F": -0.83}, "charges_of_unlike_sites_e": {"F1": -0.71, "F2": -0.84, "F3": -0.85, "F4": -0.84, "F5": -0.85}, "mean_basin_volumes_Å3": {"Ag": 18.7, "Si": 2.3, "F": 12.0}}, "structure": {"cell": {"a": 7.152, "b": 7.198, "c": 5.945, "beta": 111.52}, "sites": [["Ag", "2a", 0, 0, 0], ["Ag", "4b", 0.0599, 0.2254, 0.4437], ["Si", "2a", 0.5027, 0, 0.9668], ["F", "2a", -0.0767, 0, 0.5881], ["F", "2a", 0.3993, 0, 0.1877], ["F", "2a", 0.6093, 0, 0.7573], ["F", "4b", 0.168, 0.3337, 0.1284], ["F", "4b", 0.3427, 0.1677, 0.8193]], "relaxed_in": "r²SCAN", "starting_structure": "a calculated one from the Alexandria database"}, "ground_state": {"method": "r²SCAN", "program": "our DFT code", "energy_above_hull_meV_per_atom": 26, "magnetic_order": "none"}, "notes_on_the_results": {"notes": ["The remaining notes are on the crystal's structure and ground state.", "The crystal's relaxation moved far from the starting structure."]}, "run_times": {"this_property": ["Our DFT code, r²SCAN single point with Bader charges (11 atoms, 288 k-points): 28 s on 4 vCPUs (AMD EPYC)."]}}